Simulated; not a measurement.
{"formula": "ZrSeSBr2", "space_group": "P-1", "property": "one free layer's structure and bands, and the energy to peel it off the crystal", "method": {"name": "r²SCAN+rVV10, with HSE06 for the gap that is marked so", "program": "dft", "known_error": "In our tests its exfoliation energies lay within the wide scatter of measurements for three crystals and 35% under the one measurement for a fourth, the gaps of 11 monolayers were on average a fifth narrower than tunnelling spectra give on a substrate (which itself narrows them), and the ionisation energies of three dichalcogenides were within 0.15 eV of the usual values on a substrate, so that with the narrow gaps their affinities came out 0.4 to 0.6 eV too large, while wide-gap BN's ionisation energy was 1.5 eV too small. Those tests were all without HSE06."}, "notes": ["Here k is in the reciprocal vectors of the layer's cell.", "The layer's values leave out spin–orbit coupling.", "The shortest contact between the crystal's layers is Se–Br.", "The layer was relaxed with about 14 Å of vacuum between its images, keeping its symmetry, and wasn't tested for distortions or unstable vibrations. Its cell is converged to about 0.3% by its stress, with any steps made between relaxations in fixed cells.", "The space group and the ground state are the bulk crystal's, as are the sizes of the errors in the later notes, though their warnings about the method hold for the layer too.", "The remaining notes are on the crystal's structure and ground state.", "The gap in r²SCAN+rVV10 is typically 20 to 30% too narrow, by our tests."], "caution": "Some of these results are doubtful; see the notes after them.", "values": {"exfoliation_energy_meV_per_Å2": 13.9, "exfoliation_energy_meV_per_atom": 58, "layer_band_gap_eV": 1.87, "layer_gap_is_direct": null, "layer_least_direct_gap_eV": 1.94, "layer_least_direct_gap_at": "a point near k = (0.33, −0.17)", "layer_band_gap_hse06_eV": 2.49, "layer_ionisation_energy_eV": 6.21, "layer_electron_affinity_eV": 4.35, "layer_magnetic_order": "none", "layer_thickness_between_outermost_nuclei_Å": 4.32, "layer_strain_when_freed_percent": {"least": -0.2, "greatest": 0.0}, "layer_spacing_in_the_crystal_Å": 6.59, "shortest_contact_between_layers_Å": 3.54}, "structure": {"free_layer": {"layer_group_in_its_standard_setting": "c2/m11", "cell": {"a": 6.753, "b": 6.996, "gamma": 118.86}, "columns": ["element", "x", "y", "height_Å"], "atoms": [["Zr", 0.3589, 0.7177, 0.0], ["Zr", 0.6411, 0.2823, 0.0], ["Se", 0.5283, 0.0, -2.162], ["Se", 0.4717, 0.0, 2.162], ["S", 0.767, 0.0, -0.671], ["S", 0.233, 0.0, 0.671], ["Br", 0.3872, 0.4172, -1.594], ["Br", 0.9701, 0.5828, -1.594], ["Br", 0.0299, 0.4172, 1.594], ["Br", 0.6128, 0.5828, 1.594]], "relaxed_in": "r²SCAN+rVV10"}, "bulk_crystal": {"cell": {"a": 6.764, "b": 6.998, "c": 7.371, "alpha": 67.93, "beta": 66.68, "gamma": 61.13}, "sites": [["Zr", "2i", 0.1387, 0.2187, 0.0009], ["Se", "2i", 0.0739, 0.5824, 0.6713], ["S", "2i", 0.2353, 0.4738, 0.1041], ["Br", "2i", 0.1897, 0.9766, 0.7596], ["Br", "2i", 0.3978, 0.8549, 0.24]], "relaxed_in": "r²SCAN+rVV10", "starting_structure": "a calculated one from the Open Quantum Materials Database"}}, "ground_state": {"method": "r²SCAN+rVV10", "program": "dft", "energy_above_hull_meV_per_atom": 11, "magnetic_order": "none"}, "notes_on_the_results": {"notes": ["The layer's gap comes out indirect, with its valence top at k = (0.5, 0) and its conduction bottom at Γ, but by under 0.1 eV, too little for the method to settle.", "In HSE06, by the DFT code, at the same positions and without spin–orbit coupling, the layer's gap is 2.49 eV, direct or nearly so. The crystal's gap in HSE06 is 2.13 eV."]}, "run_times": {"this_property": ["r²SCAN+rVV10 single point, 8 runs (10 atoms, 80 k-points): 4 to 11 s each on 16 vCPUs, summing to 61 s.", "r²SCAN+rVV10 single point, 2 runs (10 atoms, 16 k-points, cell with vacuum): 12 to 17 s each on 4 vCPUs (Intel Xeon).", "r²SCAN+rVV10 relaxation in a fixed cell, 5 runs (10 atoms, 16 k-points, cell with vacuum): from 6 s (4 steps) to 21 s (6 steps) on 16 vCPUs (Intel Xeon), summing to 57 s.", "r²SCAN+rVV10 single point with band energies, 2 runs (10 atoms, 16 k-points, cell with vacuum): 17 s (bands at 33 k-points) and 19 s (bands at 55 k-points) on 16 vCPUs (Intel Xeon).", "HSE06 single point with band energies (10 atoms, 12 k-points, bands at 1 k-point, cell with vacuum): 14 s on 32 vCPUs (Intel Xeon).", "HSE06 single point with band energies (10 atoms, 48 k-points, bands at 2 k-points): 21 s on 16 vCPUs (Intel Xeon).", "Together these used 56 vCPU-minutes."]}}